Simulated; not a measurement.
{"fragment": "H2O", "formula": "H2O", "covered_by": "acac*, 4 in the cell, or 2.5 a nm²", "abbreviations": {"acac": "acetylacetonate, C5H7O2"}, "face": "Ru(0001)", "about": "Part of a network of reactions for the thermal atomic layer deposition of Ru on itself. The slab was cut from the crystal at rev-vdW-DF2's lattice (a = 2.711, c = 4.276 Å), and is 6.4 Å thick, with its lowest 50% of atoms held. In rev-vdW-DF2's tests of this slab with Cl, CO and an adatom, a finer k-mesh than the energies' moved an energy of adsorption by up to 0.01 eV (0.5%), a wider cell (where the site was the same) by 0.01 eV (0.6%), and more held layers by 0.07 eV (3.3%), where the percentages are of those energies' mean size.", "method": "Plane-wave PAW DFT in our DFT code. rev-vdW-DF2 made the structures and vibrations, from starts that learned potentials proposed, and r²SCAN+rVV10, optB88-vdW and RPBE are single points on those structures. optB88-vdW is close kin to rev-vdW-DF2, so their agreement shows little. RPBE has no dispersion, so it binds large fragments too weakly, to the slab and to each other. A star marks what is adsorbed. Energies are electronic, with no zero-point energy unless they say so. PET-MAD ran with D3 dispersion. The slab is Ru100, with its lowest 50 atoms held, in a cell of 1.59 nm² by 25 Å, with a dipole correction. Its k-mesh is 2×2 shifted for structures and 3×3 shifted for energies, which are extrapolated from a Gaussian smearing of 0.2 eV. Each energy had a search for lower electronic states. rev-vdW-DF2's also tested for a magnet, and the other methods have spin only where it found one. In a bond or a structure the slab's atoms are marked (s) and the layer's (l), and z is from the slab's highest atom under the layer alone. Atoms count as bonded within 1.22 times the sum of their covalent radii plus 0.1 Å, and hollows of different stacking aren't told apart. Wavenumbers are with the slab held still, so by the reduced mass the stretch of a bond to one of its atoms is too low, by up to about half where that atom is much the lighter. The layer is held still too, so the stretch of a heavy atom's bond to one of its light atoms can be several times too low. The layer's copies are spectators, and whatever the equation names is added to them. Every structure has that same count, which stay whole on the slab but are arranged anew, and its energy is taken against the layer alone, as its own search arranged it, which needn't be the lowest way. What is added can squeeze the spectators into the rest of a small cell, which can cost more than on a wide face at this coverage. Only a metal atom that is added, bare or in a complex, may bond to spectators, and not if one of its ligands is their like. Any other bond to one counts as another species, and so as another step. Whether such a layer would form, or last at a process's temperature, isn't tested here.", "the_layer_alone_in_rev-vdW-DF2": {"copies_by_their_bonds": {"C to 1 Ru (×2); O to 1 Ru (×2)": 2, "C to 1 Ru (×3); O to 1 Ru; O to 2 Ru": 1, "C to 1 Ru; H to 1 Ru (×2); O to 1 Ru (×2)": 1}}, "known_errors": ["Against 9 binding energies of H, O and small molecules on Ru, Rh and Ir, derived from measurements, the mean absolute error was 0.33 eV (29% of the mean size) in rev-vdW-DF2, 0.49 (43%) in r²SCAN+rVV10, 0.33 (29%) in optB88-vdW and 0.29 (25%) in RPBE. In rev-vdW-DF2, all of them were too strong. RPBE's error is mostly that of NH₃ and two alkanes, which it binds too weakly or not at all. In rev-vdW-DF2, 7 differences between them of over 0.2 eV (0.61 on average) were 25% off, and 100% had the right sign. So rev-vdW-DF2 missed our pass mark (0.2 eV and 25%, with differences under 50% off and 85% right in sign). Trends between faces are barely tested. No measured case had a halogen, a precursor or a large ligand, or was on Mo or a compound.", "That check is of clean faces. Among spectators only two values were checked, water's binding among O on Ru and CO's barrier to burning among O on Rh (with 0.44 of a layer, against the measured 0.5), and the mean absolute error was 0.18 eV (20% of the mean size) in rev-vdW-DF2, 0.33 (37%) in r²SCAN+rVV10, 0.18 (21%) in optB88-vdW and 0.27 (30%) in RPBE. These are too few for a pass.", "A lower arrangement may exist. A fragment that is no step's reactant has seldom had such a start.", "Of 161 random states and tops on covered faces, a search twice as long from another seed found one lower by over 0.1 eV for 29 (18%), by 1.12 eV at most, and only a higher one for 25. It found one for 1 of the 2 that had none.", "In 14 random cases with no spin in the narrower cells, VASP's r²SCAN+rVV10 gave the saddles' heights over their two ends within 0.008 eV of this program's on average (1.0% of their mean size), and 0.04 eV at worst."], "search": "The learned potential PET-MAD relaxed 69 starts, and then 32 changes to the lowest. Another learned potential relaxed the lowest again. DFT relaxed 4 of the proposed structures.", "reaction": "H2O(g) → H2O*", "its_energy_eV": {"covered": {"rev-vdW-DF2": -1.31, "r²SCAN+rVV10": -1.55, "optB88-vdW": -1.24, "RPBE": -0.37, "range": "1.18 eV, 106% of their mean size (0.31 eV without RPBE)", "signs": "agree"}, "clean": {"rev-vdW-DF2": -0.61, "r²SCAN+rVV10": -0.74, "optB88-vdW": -0.61, "RPBE": -0.17}}, "rise_from_the_clean_face_eV": {"rev-vdW-DF2": -0.7, "r²SCAN+rVV10": -0.81, "optB88-vdW": -0.64, "RPBE": -0.2, "range": "0.61 eV, 104% of their mean size (0.17 eV without RPBE)", "signs": "agree"}, "in_rev-vdW-DF2": {"bonded": "O to 1 Ru", "bonded_on_the_clean_face": "O to 1 Ru", "bonds_to_the_slab_Å": {"O1–Ru(s)": [2.2]}, "own_bonds_Å": {"O1–H2": 0.99, "O1–H3": 0.99}, "bader_charge_e": 0.1, "bader_charges_e": {"O1": -1.13, "H2": 0.61, "H3": 0.62}, "work_function_eV": {"the_layer_alone": 3.63, "with_it": 3.58}, "wavenumbers_cm-1": "196 253 316 335 882 918 1511 3283 3344", "to_the_nearest_spectators_Å": ["H2–O(l) 1.86", "H3–O(l) 1.94", "H2–O(l) 2.25"], "structure_Å": "O1 0.00 0.00 2.06; H2 -0.70 0.68 2.24; H3 0.87 0.46 2.20; Ru(s) -0.08 -0.27 -0.11; O(l) -1.59 2.28 1.92; O(l) 1.38 2.32 1.91; O(l) -2.65 -0.41 2.00"}, "notes": ["Some of the clean face's values are from a cell of another width."], "run_times": ["a search for a fragment's layers with the learned potential PET-MAD (226 atoms): 8,138 s on 16 vCPUs (AMD EPYC).", "anneals by molecular dynamics, and relaxations with a learned potential, and not DFT (156 atoms): 108 s on one shared H100.", "relaxations with a learned potential, and not DFT, 2 runs (156 to 159 atoms): 2 to 3 s each on one shared H100.", "rev-vdW-DF2 relaxation of a slab in our DFT code, 8 runs (156 to 159 atoms): 301 to 1,219 s each on 16 vCPUs (AMD EPYC, Intel Xeon).", "a run of our DFT code that needed more memory (156 atoms): 382 s on 16 vCPUs (AMD EPYC).", "rev-vdW-DF2 single point on a slab in our DFT code, with a search for lower electronic states (156 atoms): 546 s on 32 vCPUs (AMD EPYC).", "a search for a fragment's poses with the learned potential PET-MAD (103 atoms): 114 s on 16 vCPUs (AMD EPYC).", "a search for a fragment's poses among spectators with the learned potential PET-MAD (159 atoms): 833 s on 16 vCPUs (AMD EPYC).", "rev-vdW-DF2 single point on a slab in our DFT code, with a search for lower electronic states, 3 runs (156 to 159 atoms): 96 to 3,013 s each on 16 vCPUs (AMD EPYC, Intel Xeon).", "r²SCAN+rVV10 single point on a slab in our DFT code, with a search for lower electronic states, 2 runs (156 to 159 atoms): 575 to 1,297 s each on 16 vCPUs (AMD EPYC, Intel Xeon).", "optB88-vdW single point on a slab in our DFT code, with a search for lower electronic states, 2 runs (156 to 159 atoms): 145 to 174 s each on 16 vCPUs (AMD EPYC).", "RPBE single point on a slab in our DFT code, with a search for lower electronic states, 2 runs (156 to 159 atoms): 143 to 230 s each on 16 vCPUs (AMD EPYC, Intel Xeon).", "rev-vdW-DF2 force constants of an adsorbate by finite differences in our DFT code (159 atoms): 621 s on 16 vCPUs (AMD EPYC)."]}